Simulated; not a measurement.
{"formula": "ScMg2Rh5P2", "space_group": "P4/mbm", "property": "orbital make-up of the electronic states", "method": {"name": "r²SCAN, with Löwdin's projections of the states", "program": "our DFT code", "known_error": "In our tests on 61 crystals, our DFT code and VASP agreed within 0.05 eV on a centre and 1 point on a share nine times in ten, but another choice of orbitals often changes a share by 10 to 60% of itself, and typically moves a centre by 0.1 eV, or by 0.3 for an early metal's d and 0.7 for a metal's p."}, "notes": ["Our DFT code projects the states on free atoms' orbitals, made orthogonal by Löwdin's method, and our own script averages over energy, so counts and shares are approximate.", "A shell's centre is the mean energy of the middle 80% of its filled states, over all its element's atoms, and its marks are the means around their 10% and 90% points. Its count includes its share of the bonds, so a formally empty shell has one too.", "Energies are from the Fermi level, and states are counted down to −12 eV, or −17 for Sc 3d and P 3p. A shell may have gaps between its marks, so its centre is a mean and needn't be a level. Weight in a distant band can pull a mark far out, and the centre too.", "Densities of states are of both spins, and are converged to about 5%, except beside narrow peaks and in dips. Those at the Fermi level are averaged over about 0.1 eV, so beside a steep edge they take in its tail.", "The rest of the states lies in shells that aren't named, such as most elements' outer s, or in no orbital, as between the atoms. Most metals' empty p shells aren't projected on, so their neighbours' counts and shares take in part of that weight.", "The d shell of Sc is wide enough to take in part of the neighbours' states, so its weight in the filled states and at the Fermi level can be too high."], "values": {"filled_shells": {"Sc 3d": {"electrons_per_atom": 1.8, "centre_eV": -2.57, "lower_mark_eV": -4.6, "upper_mark_eV": -0.6}, "Rh 4d": {"electrons_per_atom": 8.4, "centre_eV": -3.14, "lower_mark_eV": -5.7, "upper_mark_eV": -1.5}, "P 3p": {"electrons_per_atom": 3.5, "centre_eV": -6.04, "lower_mark_eV": -7.6, "upper_mark_eV": -1.9}}, "states_at_the_fermi_level_per_eV_per_atom": 0.32, "mean_states_per_eV_per_atom_in_ranges_from_the_fermi_level": {"−1.5 to 0 eV": 0.39, "−0.3 to 0 eV": 0.25, "0 to 0.3 eV": 0.38, "0 to 1.5 eV": 0.48}, "shares_at_the_fermi_level_percent": {"Rh 4d": 49, "P 3p": 15, "Sc 3d": 13, "the rest": 24}, "states_at_the_fermi_level_per_eV_per_atom_of_its_element": {"Sc 3d": 0.4, "Rh 4d": 0.31, "P 3p": 0.23}}, "structure": {"cell": {"a": 9.48, "c": 3.357}, "sites": [["Sc", "2a", 0, 0, 0], ["Mg", "4g", 0.1732, 0.6732, 0], ["Rh", "2c", 0, 0.5, 0.5], ["Rh", "8j", 0.0727, 0.2168, 0.5], ["P", "4g", 0.3733, 0.8733, 0]], "relaxed_in": "r²SCAN", "starting_structure": "a calculated one from the Alexandria database"}, "ground_state": {"method": "r²SCAN", "program": "our DFT code", "energy_above_hull_meV_per_atom": 93, "magnetic_order": "none"}, "notes_on_the_results": {"notes": ["Within 1.5 eV of the Fermi level the density of states, per eV and atom and averaged over about 0.1 eV, is highest (1.01) at the lower end of that range. Within 1.5 eV of the Fermi level it is lowest (0.22) at −0.35 eV."]}, "run_times": {"this_property": ["Our DFT code, r²SCAN single point with density of states (20 atoms, 176 k-points, 980-point k-mesh for the density of states): 68 s on 16 vCPUs (Intel Xeon)."]}}